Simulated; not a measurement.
{"formula": "YCuTe2", "space_group": "P3m1", "property": "large polarons", "method": {"name": "r²SCAN+rVV10, by Fröhlich's model and Feynman's solution of it, from the band masses, the Born charges and the vibrations at Γ, with the response to a field in r²SCAN", "program": "dft", "known_error": "In our tests on six simple semiconductors and halides, the electrons' coupling lay within 20% of the value that follows from measurements in five (listed by Devreese, arXiv:cond-mat/0004497) and was half of it in CuCl (whose measured phonon we took from memory), and holes, edges of d or f bands and compounds of Pb, Bi or Po weren't tested."}, "notes": ["Spin–orbit coupling is left out. Where an edge is made of the levels of Te, other than s levels, it can change that carrier's mass severalfold, and the other values change with the mass.", "Masses are in electron masses, at the polar phonons' energy from each band edge, and α is the Fröhlich coupling. The model leaves out short-range forces, which can trap a carrier whatever its α.", "The remaining notes are on the crystal's structure and ground state.", "r²SCAN+rVV10 puts Cu's and Ag's filled d levels too high, so such a compound's gap is typically 0.6 to 1.1 eV too narrow, and can close.", "With spin–orbit coupling a gap in r²SCAN+rVV10 is usually too narrow, so it needn't be nearer the real one than the gap without."], "caution": "Some of these results are doubtful; see the notes after them.", "values": {"electron_frohlich_coupling": 0.617, "electron_polaron_binding_meV": 13, "electron_polaron_mass_m_e": 0.57, "hole_frohlich_coupling": 0.535, "hole_polaron_binding_meV": 12, "hole_polaron_mass_m_e": 0.45, "mean_longitudinal_polar_phonon_meV": 21}, "structure": {"cell": {"a": 4.323, "c": 6.856}, "sites": [["Y", "1a", 0, 0, 0], ["Cu", "1b", "1/3", "2/3", 0.3732], ["Te", "1b", "1/3", "2/3", 0.7523], ["Te", "1c", "2/3", "1/3", 0.2771]], "relaxed_in": "r²SCAN+rVV10", "starting_structure": "a calculated one from the Open Quantum Materials Database"}, "ground_state": {"method": "r²SCAN+rVV10", "program": "dft", "energy_above_hull_meV_per_atom": 29, "magnetic_order": "none"}, "notes_on_the_results": {"notes": ["ε∞ is 10.79 and ε₀ is 16.6, and 1/ε∞ − 1/ε₀, as a mean over directions, is 0.0319. The longitudinal polar modes that screen most lie between 18 and 25 meV.", "Electrons, at L: the conductivity mass is 0.50, and α uses ⟨√m⟩² = 0.60. Summed over the polar modes, α is 0.62, and with a mean phonon of 21 meV the length √(ħ/2mω) is 17.3 Å. The polaron is bound by 13.3 meV, and its mass is 0.57. With the band's anisotropy, the coupling is taken to add to the polaron's mass as α = 0.77 would in a round band. By direction and band, the masses run from about 0.28 to 2.4 or more, so one mass stands for them only roughly.", "Holes, at Γ: the conductivity mass is 0.40, and α uses ⟨√m⟩² = 0.42, over 3 bands. Summed over the polar modes, α is 0.53, and with a mean phonon of 21 meV the length √(ħ/2mω) is 20.6 Å. The polaron is bound by 11.5 meV, and its mass is 0.45. With the band's anisotropy, the coupling is taken to add to the polaron's mass as α = 0.65 would in a round band. By direction and band, the masses run from about 0.11 to 1.5 or more, so one mass stands for them only roughly.", "With so narrow a calculated gap, ε∞ and a light band's mass can be far off, and the polarons' values with them.", "The remaining notes are on the crystal's structure and ground state.", "Another structure of this formula, one from the Materials Project in space group P2/m, lies 7 meV per atom below the crystal."]}, "run_times": {"this_property": ["r²SCAN+rVV10 finite-difference Γ-point phonons with their ground state (4 atoms, 196 k-points): 17 s on 16 vCPUs (AMD EPYC).", "r²SCAN DFPT permittivity and Born charges with their ground state (4 atoms, 196 k-points, 700-point k-mesh for the density and further k-points of its own for the field's response): 65 s on 4 vCPUs (AMD EPYC).", "r²SCAN+rVV10 single point with band energies, 2 runs (4 atoms, 243 k-points): 11 s (bands at 98 k-points) and 11 s (bands at 56 k-points) on 4 vCPUs (AMD EPYC).", "Together these used 10 vCPU-minutes."]}}